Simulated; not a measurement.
{"material": "Nb₃Au on Ga₂AsP(110)", "family": "metallic compounds on III–V and II–VI semiconductors", "design": {"semiconductor": "Ga2AsP", "face": "(110)", "contact": "Nb3Au"}, "name": "Nb₃Au on Ga₂AsP(110)", "semiconductor": "Ga2AsP", "semiconductor_face": "(110)", "contact": "Nb3Au", "contact_structure": "relaxed from COD 1510254", "contact_space_group": "Pm-3n", "spin": "none, so any magnetic order is left out", "terminating_element": null, "segregated_element": null, "method": "Periodic cells of alternating semiconductor and contact, each with two interfaces and its own orientation of the contact, which takes the strain. The learned potential PET-MAD chose each cell's endings and arrangement. Our DFT code then relaxed all but the semiconductor's middle in r²SCAN (PAW, 480 eV). A barrier joins r²SCAN's Fermi level to the bulk's HSE06 band edges through the electrostatic potential in that middle, with spin–orbit coupling in the valence edge. It and the interface energy are means of the cell's two interfaces. The interface energy is against the bulk semiconductor and the strained contact, whose strain energy is the learned potential's, at the chemical potentials given, which are in the middle of any range that is left free, and against the pure element for any added atoms. That with no reservoir has each cell at the potentials that favour it least, of those that the two crystals allow with the difference between the two mixed elements held as given. A relaxation has settled once its forces are under 0.12 eV/Å and the next step promises under 0.03 eV, or once they are under 0.35 eV/Å and two steps have gained under 0.03 eV.", "check_against_measurements": {"summary": "This method failed its comparison with measurements on such contacts. Against 47 published barriers of cleanly laid contacts on III–V crystals, nearly all pure metals and two on an antimony-covered face, it was 0.30 eV off (root mean square), and 0.19 eV too low on average. The difference between two contacts on one crystal was 0.22 eV off, which is worse than the 0.17 eV of predicting none, though the difference between two semiconductors under one metal did beat that. These compounds, the ordered alloys and interface energies are unchecked. So these values are this method's, and aren't known to be a real contact's.", "properties": {}}, "notes": ["arsenic's chemical potential is against its layers as r²SCAN relaxed them, which lie much further apart than in grey arsenic", "every interface is clean and at 0 K; the search lets the outer 3 to 4 Å of each crystal mix, which for a reactive metal can take up most or all of the contact, as that may be only 11 Å thick", "the search is short and can miss the lowest arrangement, and the barriers have no image lowering or band bending", "the k-mesh is shifted to leave out the zone's centre, so states at a band's very edge aren't sampled; a negative barrier means that the Fermi level lies in the band, and its size is rough", "VASP supplied the band edges' small steps from the k-mesh to the true extrema, and the spin–orbit shift", "the two mixed elements' chemical potentials differ as the energies of formation of GaAs and GaP do, or as nearly as the contact allows", "Ga₂AsP is an ordered crystal, which stands for the alloy with equal parts"], "caution": "Some of these results are doubtful; see the notes after them.", "electron_barrier_eV": 0.92, "hole_barrier_eV": 0.88, "hse06_band_gap_eV": 1.81, "interface_energy_J_per_m2": 0.62, "interface_energy_with_no_reservoir_J_per_m2": 0.82, "values_are": "means over the cells", "cells_without_a_result": 0, "barrier_standard_error_eV": 0.11, "barrier_standard_error_is": "from these cells' scatter", "chemical_potentials_against_the_elements_eV": {"Ga": -0.44, "As": -0.44, "P": -0.59, "Nb": -0.09, "Au": -0.26}, "cells": [{"contact_face": "(110)", "contact_strains_percent": [6.6, 6.6], "area_angstrom2": 43.7, "formula": "As16Au8Ga27Nb25P16", "electron_barrier_eV": 0.72, "hole_barrier_eV": 1.09, "interface_energy_J_per_m2": 0.37, "rough_electron_barriers_at_the_semiconductors_upper_and_lower_faces_from_the_field_in_its_middle_eV": [0.88, 0.56], "k_mesh": [6, 4, 1], "largest_force_eV_per_angstrom": 0.106, "relaxation_settled": true, "thickest_mixed_layer_angstrom": 1.9, "contact_atoms": 33, "contact_atoms_over_3.6_angstrom_from_the_semiconductors": 14, "structure_from_the_learned_potential": {"lattice_angstrom": [[0.0, 5.561, 0.0], [-7.861, 0.0, 0.0], [0.896, 0.969, 42.15]], "species": ["Nb", "Nb", "Au", "Au", "As", "Nb", "Nb", "Nb", "Nb", "P", "P", "As", "As", "Ga", "Ga", "P", "P", "Ga", "Ga", "Ga", "Ga", "As", "As", "Ga", "P", "Ga", "P", "As", "Ga", "As", "Ga", "Ga", "P", "Ga", "P", "As", "Ga", "As", "Ga", "Ga", "P", "Ga", "P", "As", "Ga", "As", "Ga", "Ga", "P", "Ga", "P", "As", "As", "Ga", "Ga", "Ga", "P", "Ga", "P", "Ga", "As", "As", "Ga", "Ga", "Nb", "P", "Nb", "Nb", "P", "As", "Au", "Au", "Nb", "Nb", "Nb", "Nb", "Nb", "Nb", "Au", "Au", "Nb", "Nb", "Nb", "Nb", "Nb", "Nb", "Au", "Au", "Nb", "Nb", "Nb", "Nb"], "cartesian_positions_angstrom": [[-3.732, 3.674, -16.874], [-5.814, 1.216, -16.333], [-2.767, 1.004, -16.421], [-6.231, 4.052, -15.791], [-1.816, 3.709, -15.267], [-0.318, 5.569, -14.436], [-3.837, 5.343, -14.261], [-4.212, 2.616, -14.22], [-7.669, 2.629, -14.002], [-5.951, 0.863, -13.724], [-2.072, 1.417, -13.448], [-0.029, 4.357, -11.96], [-3.877, 4.228, -11.888], [-5.886, 2.776, -11.804], [-1.92, 2.824, -11.542], [-5.898, 1.419, -9.864], [-1.956, 1.352, -9.744], [-3.956, 5.617, -9.838], [-7.832, 5.618, -9.827], [-5.885, 2.721, -7.856], [-1.963, 2.723, -7.807], [-3.93, 4.161, -7.882], [-7.85, 4.15, -7.884], [-3.934, 0.039, -5.894], [-5.895, 1.383, -5.904], [0.006, 0.037, -5.898], [-1.964, 1.374, -5.878], [-3.93, 4.171, -3.931], [-5.896, 2.732, -3.931], [0.0, 4.171, -3.931], [-1.965, 2.732, -3.931], [-3.93, 0.049, -1.965], [-5.896, 1.39, -1.965], [0.0, 0.049, -1.965], [-1.965, 1.39, -1.965], [-3.93, 4.171, 0.0], [-5.896, 2.732, 0.0], [0.0, 4.171, 0.0], [-1.965, 2.732, 0.0], [-3.93, 0.049, 1.965], [-5.896, 1.39, 1.965], [0.0, 0.049, 1.965], [-1.965, 1.39, 1.965], [-3.93, 4.171, 3.931], [-5.896, 2.732, 3.931], [0.0, 4.171, 3.931], [-1.965, 2.732, 3.931], [-3.934, 0.034, 5.901], [-5.903, 1.381, 5.889], [-0.007, 0.042, 5.901], [-1.967, 1.379, 5.892], [-3.916, 4.114, 7.853], [-0.015, 4.198, 7.904], [-5.928, 2.75, 7.825], [-1.931, 2.712, 7.847], [-3.924, 5.647, 9.698], [-5.936, 1.335, 9.732], [-0.09, 5.571, 9.938], [-1.991, 1.461, 9.856], [-5.096, 2.203, 11.708], [-3.847, 4.787, 11.97], [-0.029, 4.061, 12.007], [-2.256, 2.689, 11.98], [-1.398, 5.723, 13.17], [-5.731, 3.86, 13.675], [-6.481, 1.328, 13.82], [-3.946, 1.129, 13.925], [-0.818, 2.468, 14.562], [-3.509, 3.478, 14.787], [-7.301, 4.517, 15.575], [-1.968, 5.249, 15.737], [-5.87, 2.018, 16.076], [-4.811, 4.866, 16.511], [-2.81, 2.175, 16.747], [-0.108, 3.327, 17.745], [0.003, 0.634, 17.687], [-4.864, 2.027, 18.563], [-2.979, 4.815, 18.486], [-5.886, 4.774, 19.287], [-1.972, 1.987, 19.451], [-6.942, 1.974, 20.255], [-0.964, 4.841, 20.147], [-3.918, 3.407, 21.072], [-3.956, 0.619, 21.082], [-0.984, 2.027, 22.13], [-6.913, 4.776, 22.042], [-1.888, 4.82, 22.776], [-5.931, 1.997, 22.895], [-3.223, 2.045, 23.511], [-4.918, 4.744, 23.629], [0.42, 3.376, 24.937], [0.299, 0.584, 24.722]]}, "structure_relaxed_in_r2scan": {"lattice_angstrom": [[0.0, 5.561, 0.0], [-7.861, 0.0, 0.0], [0.624, 0.631, 42.306]], "species": ["Nb", "Nb", "Au", "Au", "As", "Nb", "Nb", "Nb", "Nb", "P", "P", "As", "As", "Ga", "Ga", "P", "P", "Ga", "Ga", "Ga", "Ga", "As", "As", "Ga", "P", "Ga", "P", "As", "Ga", "As", "Ga", "Ga", "P", "Ga", "P", "As", "Ga", "As", "Ga", "Ga", "P", "Ga", "P", "As", "Ga", "As", "Ga", "Ga", "P", "Ga", "P", "As", "As", "Ga", "Ga", "Ga", "P", "Ga", "P", "Ga", "As", "As", "Ga", "Ga", "Nb", "P", "Nb", "Nb", "P", "As", "Au", "Au", "Nb", "Nb", "Nb", "Nb", "Nb", "Nb", "Au", "Au", "Nb", "Nb", "Nb", "Nb", "Nb", "Nb", "Au", "Au", "Nb", "Nb", "Nb", "Nb"], "cartesian_positions_angstrom": [[-3.725, 3.805, -16.982], [-5.949, 1.316, -16.336], [-2.849, 1.139, -16.447], [-6.25, 4.106, -15.973], [-1.778, 4.08, -15.42], [0.005, 5.591, -14.278], [-4.069, 5.435, -14.342], [-4.034, 2.739, -14.316], [-7.824, 2.708, -14.221], [-5.897, 1.29, -13.619], [-2.032, 1.338, -13.556], [-0.005, 4.291, -11.914], [-3.892, 4.304, -11.924], [-5.865, 2.886, -11.71], [-1.964, 2.78, -11.667], [-5.887, 1.402, -9.846], [-1.96, 1.397, -9.762], [-3.927, 5.627, -9.85], [-7.854, 5.633, -9.844], [-5.889, 2.729, -7.863], [-1.957, 2.746, -7.82], [-3.928, 4.175, -7.887], [-7.848, 4.177, -7.884], [-3.93, 0.045, -5.903], [-5.891, 1.393, -5.899], [0.007, 0.047, -5.902], [-1.961, 1.387, -5.883], [-3.93, 4.171, -3.931], [-5.896, 2.732, -3.931], [0.0, 4.171, -3.931], [-1.965, 2.732, -3.931], [-3.93, 0.049, -1.965], [-5.896, 1.39, -1.965], [0.0, 0.049, -1.965], [-1.965, 1.39, -1.965], [-3.93, 4.171, 0.0], [-5.896, 2.732, 0.0], [0.0, 4.171, 0.0], [-1.965, 2.732, 0.0], [-3.93, 0.049, 1.965], [-5.896, 1.39, 1.965], [0.0, 0.049, 1.965], [-1.965, 1.39, 1.965], [-3.93, 4.171, 3.931], [-5.896, 2.732, 3.931], [0.0, 4.171, 3.931], [-1.965, 2.732, 3.931], [-3.936, 0.047, 5.901], [-5.906, 1.392, 5.889], [-0.006, 0.048, 5.906], [-1.965, 1.386, 5.89], [-3.923, 4.123, 7.836], [-0.015, 4.207, 7.904], [-5.933, 2.759, 7.832], [-1.936, 2.72, 7.856], [-3.946, 5.628, 9.716], [-5.924, 1.364, 9.742], [-0.07, 5.566, 9.961], [-1.997, 1.424, 9.828], [-5.176, 2.265, 11.753], [-3.882, 4.717, 11.96], [-0.119, 4.138, 12.059], [-2.269, 2.649, 11.938], [-1.51, 5.779, 13.175], [-5.814, 3.874, 13.744], [-6.609, 1.373, 13.889], [-4.107, 1.06, 13.893], [-0.956, 2.452, 14.61], [-3.519, 3.437, 14.768], [-7.437, 4.506, 15.613], [-2.058, 5.338, 15.722], [-5.904, 1.979, 16.119], [-4.906, 4.808, 16.505], [-2.942, 2.197, 16.798], [-0.189, 3.278, 17.779], [-0.121, 0.589, 17.749], [-4.969, 1.972, 18.621], [-3.092, 4.777, 18.529], [-5.931, 4.726, 19.32], [-2.113, 1.982, 19.464], [-7.047, 1.939, 20.246], [-1.041, 4.866, 20.169], [-4.007, 3.354, 21.163], [-4.044, 0.592, 21.189], [-1.05, 1.952, 22.123], [-6.965, 4.68, 22.048], [-1.933, 4.754, 22.843], [-6.09, 1.922, 22.952], [-3.315, 2.018, 23.527], [-5.064, 4.681, 23.627], [0.062, 3.26, 24.898], [0.07, 0.502, 24.832]]}}, {"contact_face": "(100)", "contact_strains_percent": [6.6, 0.5], "area_angstrom2": 87.4, "formula": "As28Au19Ga59Nb53P33", "electron_barrier_eV": 1.0, "hole_barrier_eV": 0.8, "interface_energy_J_per_m2": 0.71, "k_mesh": [4, 2, 1], "largest_force_eV_per_angstrom": 0.1, "relaxation_settled": true, "thickest_mixed_layer_angstrom": 2.0, "contact_atoms": 72, "contact_atoms_over_3.6_angstrom_from_the_semiconductors": 44, "structure_from_the_learned_potential": {"lattice_angstrom": [[-7.861, 0.0, 0.0], [-3.93, -11.122, 0.0], [-2.459, 4.147, 44.297]], "species": ["Au", "Nb", "Nb", "Nb", "Nb", "Au", "Nb", "Au", "Nb", "Nb", "Nb", "Nb", "Ga", "Au", "Nb", "Nb", "Au", "Nb", "Nb", "Au", "Nb", "P", "Ga", "Au", "P", "Ga", "P", "P", "Ga", "As", "As", "Ga", "Ga", "Ga", "As", "Ga", "As", "P", "Ga", "P", "P", "Ga", "P", "Ga", "Ga", "Ga", "Ga", "Ga", "Ga", "As", "As", "As", "As", "Ga", "P", "Ga", "P", "Ga", "P", "Ga", "P", "As", "Ga", "As", "Ga", "As", "Ga", "As", "Ga", "Ga", "P", "Ga", "P", "Ga", "P", "Ga", "P", "As", "Ga", "As", "Ga", "As", "Ga", "As", "Ga", "Ga", "P", "Ga", "P", "Ga", "P", "Ga", "P", "As", "Ga", "As", "Ga", "As", "Ga", "As", "Ga", "Ga", "P", "Ga", "P", "Ga", "P", "Ga", "P", "As", "As", "As", "As", "Ga", "Ga", "Ga", "Ga", "Ga", "Ga", "Ga", "P", "P", "Ga", "P", "P", "As", "Ga", "Ga", "Ga", "As", "As", "As", "Ga", "Ga", "Ga", "Ga", "P", "P", "P", "Nb", "P", "Nb", "Nb", "P", "Nb", "Nb", "Nb", "Au", "Nb", "Au", "Au", "Nb", "Nb", "Nb", "Nb", "Nb", "Nb", "Nb", "Nb", "Au", "Au", "Au", "Nb", "Nb", "Nb", "Nb", "Nb", "Nb", "Au", "Au", "Au", "Nb", "Nb", "Nb", "Nb", "Nb", "Nb", "Nb", "Nb", "Nb", "Nb", "Nb", "Nb", "Au", "Au", "Au", "Nb", "Nb", "Nb", "Nb", "Nb", "Nb"], "cartesian_positions_angstrom": [[-6.868, -5.359, -18.295], [-3.929, -4.446, -18.171], [-5.794, -10.03, -18.124], [-7.93, -8.31, -18.159], [-9.764, -6.296, -18.165], [-10.782, -9.102, -18.116], [-5.828, -2.586, -18.065], [-2.924, -1.63, -18.037], [-7.884, -0.799, -17.981], [-4.798, -7.196, -16.856], [-8.812, -3.619, -16.611], [-8.884, -10.81, -16.54], [-7.571, -6.516, -16.141], [-6.794, -9.031, -15.71], [-5.822, -4.588, -15.74], [-4.002, -2.57, -15.613], [-3.015, -5.289, -15.657], [-9.745, -7.95, -15.646], [-3.95, -9.767, -15.566], [-6.837, -1.714, -15.544], [-1.859, -0.753, -15.522], [-1.931, -3.048, -14.279], [-4.363, -7.062, -14.327], [-8.31, -5.242, -14.118], [-9.73, -9.788, -13.931], [-4.046, -0.379, -13.875], [-5.641, -3.275, -13.814], [-5.796, -9.999, -13.664], [-7.64, -0.279, -13.516], [-7.868, -6.869, -12.08], [-3.957, -7.085, -11.928], [-9.752, -8.407, -11.85], [-1.926, -2.757, -11.842], [-5.969, -8.456, -11.764], [-3.861, -1.291, -11.628], [-5.77, -2.742, -11.547], [-7.787, -1.425, -11.48], [-1.958, -4.217, -9.951], [-7.876, -5.605, -9.97], [-9.797, -9.685, -9.817], [-5.898, -4.263, -9.8], [-3.925, -5.552, -9.935], [-5.914, -9.68, -9.733], [-3.914, 0.109, -9.697], [-7.854, 0.158, -9.677], [-1.963, -2.864, -7.923], [-5.894, -2.865, -7.846], [-9.804, -8.364, -7.85], [-5.892, -8.325, -7.813], [-7.863, -6.919, -7.896], [-3.905, -6.935, -7.906], [-3.93, -1.428, -7.836], [-7.859, -1.411, -7.828], [-7.867, -5.513, -5.904], [-9.824, -9.735, -5.903], [-3.918, -5.516, -5.911], [-5.894, -9.727, -5.893], [-7.857, -11.082, -5.886], [-5.893, -4.188, -5.883], [-3.932, -11.078, -5.877], [-1.963, -4.167, -5.919], [-7.861, -6.951, -3.931], [-9.826, -8.391, -3.931], [-3.93, -6.951, -3.931], [-5.896, -8.391, -3.931], [-3.93, -1.39, -3.931], [-5.896, -2.83, -3.931], [-7.861, -1.39, -3.931], [-1.965, -2.83, -3.931], [-7.861, -5.512, -1.965], [-9.826, -9.732, -1.965], [-3.93, -5.512, -1.965], [-5.896, -9.732, -1.965], [-7.861, -11.073, -1.965], [-5.896, -4.171, -1.965], [-3.93, -11.073, -1.965], [-1.965, -4.171, -1.965], [-7.861, -6.951, 0.0], [-9.826, -8.391, 0.0], [-3.93, -6.951, 0.0], [-5.896, -8.391, 0.0], [-3.93, -1.39, 0.0], [-5.896, -2.83, 0.0], [-7.861, -1.39, 0.0], [-1.965, -2.83, 0.0], [-7.861, -5.512, 1.965], [-9.826, -9.732, 1.965], [-3.93, -5.512, 1.965], [-5.896, -9.732, 1.965], [-7.861, -11.073, 1.965], [-5.896, -4.171, 1.965], [-3.93, -11.073, 1.965], [-1.965, -4.171, 1.965], [-7.861, -6.951, 3.931], [-9.826, -8.391, 3.931], [-3.93, -6.951, 3.931], [-5.896, -8.391, 3.931], [-3.93, -1.39, 3.931], [-5.896, -2.83, 3.931], [-7.861, -1.39, 3.931], [-1.965, -2.83, 3.931], [-7.867, -5.528, 5.897], [-9.83, -9.726, 5.909], [-3.932, -5.527, 5.903], [-5.898, -9.735, 5.889], [-7.866, -11.078, 5.898], [-5.897, -4.193, 5.883], [-3.93, -11.076, 5.895], [-1.97, -4.184, 5.89], [-7.848, -1.457, 7.835], [-3.936, -1.405, 7.864], [-7.867, -6.938, 7.885], [-3.942, -6.928, 7.905], [-5.891, -8.38, 7.836], [-9.847, -8.365, 7.866], [-1.984, -2.852, 7.853], [-5.872, -2.868, 7.842], [-7.857, -0.001, 9.758], [-3.965, 0.066, 9.798], [-7.863, -5.481, 9.856], [-5.875, -9.811, 9.734], [-9.855, -9.746, 9.817], [-3.923, -5.503, 9.897], [-1.988, -4.141, 9.856], [-5.885, -4.141, 9.851], [-7.759, -7.065, 11.695], [-5.767, -8.422, 11.597], [-2.139, -2.667, 11.717], [-9.818, -8.44, 11.802], [-7.847, -1.428, 11.839], [-3.989, -1.054, 11.924], [-3.878, -6.942, 11.888], [-5.721, -2.817, 11.831], [-4.866, -4.288, 13.731], [-6.997, -6.118, 13.835], [-0.323, -0.018, 13.802], [-5.886, -9.237, 13.835], [-9.507, -5.418, 13.947], [-9.941, -9.668, 13.954], [-8.442, -3.282, 14.001], [-2.74, -2.182, 14.342], [-3.764, 0.24, 14.477], [-3.548, -6.795, 14.576], [-6.365, -2.447, 14.896], [-4.252, -9.428, 15.902], [-6.386, -7.846, 15.959], [-2.529, -4.133, 16.006], [-9.22, -8.563, 15.993], [-6.313, -0.218, 16.017], [-5.324, -5.146, 16.183], [-1.369, -1.106, 16.077], [-8.311, -5.893, 16.152], [-4.361, -2.205, 16.182], [-7.432, -3.189, 17.065], [-7.371, -10.494, 17.192], [-3.365, -6.889, 17.249], [-2.465, -2.166, 18.554], [-10.315, -9.572, 18.501], [-6.47, -5.827, 18.597], [-5.422, -1.245, 18.559], [-5.363, -8.68, 18.506], [-9.363, -4.94, 18.578], [-0.401, -0.342, 18.534], [-8.257, -7.806, 18.569], [-4.383, -4.049, 18.602], [-7.346, -3.098, 19.728], [-7.354, -10.522, 19.77], [-3.433, -6.811, 19.816], [-1.459, -1.242, 21.046], [-9.333, -8.672, 21.105], [-5.399, -4.963, 21.123], [-4.359, -9.542, 21.106], [-8.287, -5.853, 21.095], [-4.35, -2.13, 21.065], [-6.442, -0.351, 21.084], [-6.415, -7.784, 21.103], [-2.508, -4.075, 21.119], [-7.39, -3.095, 22.308], [-7.332, -10.503, 22.397], [-3.437, -6.816, 22.434], [-2.515, -2.124, 23.556], [-10.346, -9.54, 23.685], [-6.388, -5.874, 23.672], [-5.387, -1.25, 23.602], [-5.402, -8.663, 23.697], [-9.303, -4.961, 23.64], [-0.434, -0.336, 23.576], [-8.282, -7.762, 23.66], [-4.345, -4.072, 23.641], [-7.321, -3.103, 24.859], [-7.421, -10.465, 24.988], [-3.414, -6.826, 25.051]]}, "structure_relaxed_in_r2scan": {"lattice_angstrom": [[-7.861, 0.0, 0.0], [-3.93, -11.122, 0.0], [-2.572, 4.059, 44.324]], "species": ["Au", "Nb", "Nb", "Nb", "Nb", "Au", "Nb", "Au", "Nb", "Nb", "Nb", "Nb", "Ga", "Au", "Nb", "Nb", "Au", "Nb", "Nb", "Au", "Nb", "P", "Ga", "Au", "P", "Ga", "P", "P", "Ga", "As", "As", "Ga", "Ga", "Ga", "As", "Ga", "As", "P", "Ga", "P", "P", "Ga", "P", "Ga", "Ga", "Ga", "Ga", "Ga", "Ga", "As", "As", "As", "As", "Ga", "P", "Ga", "P", "Ga", "P", "Ga", "P", "As", "Ga", "As", "Ga", "As", "Ga", "As", "Ga", "Ga", "P", "Ga", "P", "Ga", "P", "Ga", "P", "As", "Ga", "As", "Ga", "As", "Ga", "As", "Ga", "Ga", "P", "Ga", "P", "Ga", "P", "Ga", "P", "As", "Ga", "As", "Ga", "As", "Ga", "As", "Ga", "Ga", "P", "Ga", "P", "Ga", "P", "Ga", "P", "As", "As", "As", "As", "Ga", "Ga", "Ga", "Ga", "Ga", "Ga", "Ga", "P", "P", "Ga", "P", "P", "As", "Ga", "Ga", "Ga", "As", "As", "As", "Ga", "Ga", "Ga", "Ga", "P", "P", "P", "Nb", "P", "Nb", "Nb", "P", "Nb", "Nb", "Nb", "Au", "Nb", "Au", "Au", "Nb", "Nb", "Nb", "Nb", "Nb", "Nb", "Nb", "Nb", "Au", "Au", "Au", "Nb", "Nb", "Nb", "Nb", "Nb", "Nb", "Au", "Au", "Au", "Nb", "Nb", "Nb", "Nb", "Nb", "Nb", "Nb", "Nb", "Nb", "Nb", "Nb", "Nb", "Au", "Au", "Au", "Nb", "Nb", "Nb", "Nb", "Nb", "Nb"], "cartesian_positions_angstrom": [[-6.86, -5.398, -18.29], [-3.948, -4.454, -18.206], [-5.718, -10.094, -18.168], [-7.931, -8.33, -18.174], [-9.761, -6.304, -18.143], [-10.788, -9.127, -18.154], [-5.82, -2.624, -18.054], [-2.875, -1.695, -18.031], [-7.785, -0.805, -17.977], [-4.741, -7.214, -16.903], [-8.715, -3.644, -16.612], [-8.871, -10.825, -16.637], [-7.495, -6.561, -16.088], [-6.782, -9.072, -15.76], [-5.767, -4.582, -15.745], [-3.97, -2.579, -15.597], [-2.936, -5.268, -15.684], [-9.725, -7.999, -15.669], [-3.934, -9.749, -15.542], [-6.77, -1.717, -15.509], [-1.826, -0.777, -15.554], [-1.896, -3.088, -14.306], [-4.333, -6.991, -14.35], [-8.238, -5.253, -14.054], [-9.726, -9.766, -13.868], [-4.028, -0.318, -13.91], [-5.719, -3.285, -13.799], [-5.768, -10.005, -13.672], [-7.631, -0.31, -13.536], [-7.9, -6.882, -12.055], [-3.984, -7.085, -11.933], [-9.788, -8.42, -11.83], [-1.94, -2.774, -11.861], [-5.99, -8.468, -11.785], [-3.88, -1.302, -11.67], [-5.813, -2.723, -11.54], [-7.824, -1.407, -11.481], [-1.968, -4.214, -9.944], [-7.88, -5.594, -9.965], [-9.808, -9.69, -9.798], [-5.902, -4.256, -9.798], [-3.933, -5.555, -9.948], [-5.933, -9.676, -9.743], [-3.924, 0.096, -9.722], [-7.874, 0.168, -9.682], [-1.97, -2.863, -7.924], [-5.902, -2.864, -7.85], [-9.815, -8.364, -7.842], [-5.904, -8.327, -7.818], [-7.872, -6.913, -7.889], [-3.916, -6.932, -7.907], [-3.937, -1.425, -7.84], [-7.868, -1.406, -7.828], [-7.871, -5.507, -5.904], [-9.827, -9.735, -5.896], [-3.924, -5.513, -5.915], [-5.898, -9.725, -5.891], [-7.859, -11.08, -5.892], [-5.898, -4.183, -5.881], [-3.936, -11.075, -5.88], [-1.968, -4.164, -5.914], [-7.861, -6.951, -3.931], [-9.826, -8.391, -3.931], [-3.93, -6.951, -3.931], [-5.896, -8.391, -3.931], [-3.93, -1.39, -3.931], [-5.896, -2.83, -3.931], [-7.861, -1.39, -3.931], [-1.965, -2.83, -3.931], [-7.861, -5.512, -1.965], [-9.826, -9.732, -1.965], [-3.93, -5.512, -1.965], [-5.896, -9.732, -1.965], [-7.861, -11.073, -1.965], [-5.896, -4.171, -1.965], [-3.93, -11.073, -1.965], [-1.965, -4.171, -1.965], [-7.861, -6.951, 0.0], [-9.826, -8.391, 0.0], [-3.93, -6.951, 0.0], [-5.896, -8.391, 0.0], [-3.93, -1.39, 0.0], [-5.896, -2.83, 0.0], [-7.861, -1.39, 0.0], [-1.965, -2.83, 0.0], [-7.861, -5.512, 1.965], [-9.826, -9.732, 1.965], [-3.93, -5.512, 1.965], [-5.896, -9.732, 1.965], [-7.861, -11.073, 1.965], [-5.896, -4.171, 1.965], [-3.93, -11.073, 1.965], [-1.965, -4.171, 1.965], [-7.861, -6.951, 3.931], [-9.826, -8.391, 3.931], [-3.93, -6.951, 3.931], [-5.896, -8.391, 3.931], [-3.93, -1.39, 3.931], [-5.896, -2.83, 3.931], [-7.861, -1.39, 3.931], [-1.965, -2.83, 3.931], [-7.851, -5.517, 5.901], [-9.814, -9.714, 5.908], [-3.918, -5.505, 5.894], [-5.883, -9.722, 5.889], [-7.851, -11.066, 5.898], [-5.884, -4.176, 5.884], [-3.914, -11.064, 5.897], [-1.953, -4.17, 5.888], [-7.822, -1.422, 7.845], [-3.909, -1.383, 7.864], [-7.842, -6.914, 7.898], [-3.916, -6.9, 7.89], [-5.864, -8.352, 7.829], [-9.824, -8.341, 7.861], [-1.95, -2.827, 7.848], [-5.851, -2.841, 7.843], [-7.813, 0.03, 9.779], [-3.927, 0.126, 9.78], [-7.81, -5.443, 9.876], [-5.833, -9.774, 9.724], [-9.818, -9.696, 9.816], [-3.891, -5.464, 9.877], [-1.944, -4.118, 9.839], [-5.84, -4.1, 9.849], [-7.696, -6.987, 11.749], [-5.744, -8.399, 11.6], [-2.118, -2.637, 11.696], [-9.774, -8.379, 11.816], [-7.804, -1.418, 11.848], [-3.933, -0.992, 11.906], [-3.854, -6.907, 11.86], [-5.627, -2.808, 11.868], [-4.792, -4.21, 13.785], [-6.906, -6.099, 13.912], [-0.287, -0.095, 13.86], [-5.836, -9.277, 13.816], [-9.555, -5.449, 13.932], [-9.899, -9.633, 13.937], [-8.48, -3.316, 13.987], [-2.766, -2.174, 14.3], [-3.76, 0.268, 14.425], [-3.618, -6.796, 14.542], [-6.444, -2.428, 14.944], [-4.3, -9.474, 15.921], [-6.443, -7.92, 15.945], [-2.564, -4.159, 15.979], [-9.278, -8.596, 16.02], [-6.335, -0.23, 16.057], [-5.384, -5.171, 16.148], [-1.437, -1.19, 16.089], [-8.379, -5.933, 16.128], [-4.381, -2.224, 16.181], [-7.5, -3.245, 17.078], [-7.388, -10.55, 17.216], [-3.452, -6.926, 17.276], [-2.44, -2.235, 18.555], [-10.354, -9.636, 18.522], [-6.513, -5.904, 18.581], [-5.452, -1.258, 18.574], [-5.398, -8.713, 18.528], [-9.448, -5.023, 18.571], [-0.438, -0.379, 18.54], [-8.29, -7.845, 18.593], [-4.455, -4.074, 18.57], [-7.394, -3.176, 19.767], [-7.39, -10.548, 19.829], [-3.469, -6.883, 19.842], [-1.508, -1.275, 21.071], [-9.376, -8.725, 21.141], [-5.399, -5.027, 21.121], [-4.389, -9.592, 21.109], [-8.299, -5.902, 21.081], [-4.396, -2.235, 21.065], [-6.479, -0.407, 21.133], [-6.472, -7.856, 21.131], [-2.51, -4.092, 21.127], [-7.391, -3.146, 22.354], [-7.391, -10.586, 22.383], [-3.461, -6.856, 22.427], [-2.494, -2.266, 23.574], [-10.355, -9.627, 23.692], [-6.446, -5.948, 23.628], [-5.345, -1.301, 23.638], [-5.422, -8.723, 23.695], [-9.342, -5.036, 23.64], [-0.42, -0.412, 23.607], [-8.352, -7.829, 23.707], [-4.412, -4.108, 23.697], [-7.38, -3.151, 24.882], [-7.405, -10.523, 25.012], [-3.428, -6.892, 25.063]]}}, {"contact_face": "(100)", "contact_strains_percent": [6.6, 0.5], "area_angstrom2": 87.4, "formula": "As29Au15Ga58Nb49P33", "electron_barrier_eV": 1.21, "hole_barrier_eV": 0.6, "interface_energy_J_per_m2": 0.7, "rough_electron_barriers_at_the_semiconductors_upper_and_lower_faces_from_the_field_in_its_middle_eV": [1.4, 1.02], "k_mesh": [6, 2, 1], "largest_force_eV_per_angstrom": 0.08, "relaxation_settled": true, "thickest_mixed_layer_angstrom": 2.0, "contact_atoms": 64, "contact_atoms_over_3.6_angstrom_from_the_semiconductors": 38, "structure_from_the_learned_potential": {"lattice_angstrom": [[0.0, 5.561, 0.0], [-15.722, 0.0, 0.0], [0.796, 2.176, 42.193]], "species": ["Nb", "Nb", "Nb", "Nb", "Au", "Nb", "Au", "Nb", "Nb", "Nb", "Au", "Nb", "Nb", "Nb", "Nb", "P", "P", "As", "P", "P", "Ga", "Ga", "Nb", "As", "As", "As", "Ga", "Ga", "Ga", "Ga", "As", "P", "Ga", "P", "Ga", "P", "Ga", "P", "Ga", "Ga", "Ga", "Ga", "Ga", "As", "As", "As", "As", "Ga", "P", "Ga", "P", "Ga", "P", "Ga", "P", "As", "Ga", "As", "Ga", "As", "Ga", "As", "Ga", "Ga", "P", "Ga", "P", "Ga", "P", "Ga", "P", "As", "Ga", "As", "Ga", "As", "Ga", "As", "Ga", "Ga", "P", "Ga", "P", "Ga", "P", "Ga", "P", "As", "Ga", "As", "Ga", "As", "Ga", "As", "Ga", "Ga", "P", "Ga", "P", "Ga", "P", "Ga", "P", "As", "As", "As", "As", "Ga", "Ga", "Ga", "Ga", "Ga", "Ga", "Ga", "P", "Ga", "P", "P", "P", "As", "Ga", "As", "As", "As", "Ga", "Ga", "Nb", "Ga", "Ga", "Ga", "P", "P", "Ga", "Ga", "P", "P", "Nb", "Nb", "P", "Nb", "Nb", "Nb", "Nb", "Nb", "Au", "Au", "Au", "Nb", "Nb", "Nb", "Nb", "Nb", "Nb", "Nb", "Au", "Au", "Au", "Nb", "Nb", "Nb", "Nb", "Nb", "Nb", "Nb", "Nb", "Nb", "Au", "Au", "Au", "Nb", "Nb", "Nb", "Nb", "Nb", "Nb", "Nb", "Nb", "Nb", "Au", "Au", "Au", "Nb", "Nb", "Nb"], "cartesian_positions_angstrom": [[-5.292, 5.0, -17.318], [-10.54, 5.085, -17.202], [-0.064, 5.18, -17.24], [-13.132, 0.968, -16.282], [-5.172, 2.117, -16.275], [-2.655, 0.837, -16.208], [-0.083, 2.457, -16.156], [-13.212, 3.756, -16.067], [-2.691, 3.641, -16.102], [-7.907, 3.74, -16.004], [-10.617, 2.369, -15.942], [-7.944, 0.998, -15.846], [-5.344, 4.995, -14.763], [-10.8, 5.014, -14.581], [-15.641, 5.472, -14.506], [-6.4, 2.612, -14.299], [-13.168, 5.307, -14.076], [-14.08, 2.05, -14.065], [-1.633, 1.711, -14.105], [-9.589, 1.484, -13.84], [-2.534, 4.902, -13.8], [-8.055, 5.05, -13.664], [-3.986, 2.496, -13.598], [-4.368, 5.223, -12.253], [-11.59, 4.151, -12.003], [-0.092, 4.281, -12.012], [-9.686, 2.641, -11.715], [-2.061, 2.767, -11.748], [-5.68, 2.717, -11.606], [-13.734, 2.915, -11.726], [-7.737, 4.088, -11.522], [-13.727, 1.365, -9.923], [-11.748, 5.552, -9.968], [-1.94, 1.401, -9.802], [-15.715, 5.604, -9.954], [-9.816, 1.337, -9.767], [-3.953, 5.718, -9.798], [-5.926, 1.424, -9.635], [-7.858, 5.619, -9.669], [-13.746, 2.692, -7.918], [-9.854, 2.73, -7.839], [-1.922, 2.736, -7.851], [-5.897, 2.773, -7.733], [-11.81, 4.166, -7.934], [-15.689, 4.175, -7.941], [-3.905, 4.159, -7.914], [-7.878, 4.155, -7.757], [-11.808, 0.022, -5.923], [-13.756, 1.389, -5.92], [-7.881, 0.073, -5.85], [-9.854, 1.386, -5.886], [-3.904, 0.038, -5.914], [-5.881, 1.369, -5.849], [0.018, 0.024, -5.926], [-1.945, 1.386, -5.9], [-11.791, 4.171, -3.931], [-13.756, 2.732, -3.931], [-7.861, 4.171, -3.931], [-9.826, 2.732, -3.931], [-3.93, 4.171, -3.931], [-5.896, 2.732, -3.931], [0.0, 4.171, -3.931], [-1.965, 2.732, -3.931], [-11.791, 0.049, -1.965], [-13.756, 1.39, -1.965], [-7.861, 0.049, -1.965], [-9.826, 1.39, -1.965], [-3.93, 0.049, -1.965], [-5.896, 1.39, -1.965], [0.0, 0.049, -1.965], [-1.965, 1.39, -1.965], [-11.791, 4.171, 0.0], [-13.756, 2.732, 0.0], [-7.861, 4.171, 0.0], [-9.826, 2.732, 0.0], [-3.93, 4.171, 0.0], [-5.896, 2.732, 0.0], [0.0, 4.171, 0.0], [-1.965, 2.732, 0.0], [-11.791, 0.049, 1.965], [-13.756, 1.39, 1.965], [-7.861, 0.049, 1.965], [-9.826, 1.39, 1.965], [-3.93, 0.049, 1.965], [-5.896, 1.39, 1.965], [0.0, 0.049, 1.965], [-1.965, 1.39, 1.965], [-11.791, 4.171, 3.931], [-13.756, 2.732, 3.931], [-7.861, 4.171, 3.931], [-9.826, 2.732, 3.931], [-3.93, 4.171, 3.931], [-5.896, 2.732, 3.931], [0.0, 4.171, 3.931], [-1.965, 2.732, 3.931], [-11.766, 0.041, 5.902], [-13.745, 1.377, 5.884], [-7.852, 0.024, 5.922], [-9.809, 1.396, 5.92], [-3.979, 0.053, 5.883], [-5.919, 1.412, 5.952], [-0.002, 0.062, 5.867], [-1.988, 1.375, 5.861], [-0.001, 4.15, 7.791], [-3.982, 4.167, 7.829], [-11.78, 4.148, 7.862], [-7.842, 4.194, 7.932], [-1.998, 2.771, 7.774], [-13.747, 2.736, 7.832], [-9.796, 2.728, 7.92], [-5.919, 2.706, 8.006], [-15.745, 5.651, 9.684], [-4.016, 5.652, 9.742], [-11.816, 5.607, 9.808], [-2.01, 1.339, 9.643], [-7.776, 5.654, 9.919], [-13.776, 1.38, 9.782], [-9.834, 1.327, 9.86], [-5.862, 1.521, 10.12], [-0.016, 4.12, 11.549], [-1.976, 2.675, 11.534], [-3.827, 4.231, 11.682], [-7.802, 3.94, 11.66], [-11.911, 4.084, 11.702], [-13.87, 2.49, 11.897], [-9.865, 2.507, 11.932], [-5.638, 2.674, 12.678], [-8.566, 4.834, 13.747], [-3.765, 5.949, 13.513], [-0.797, 4.739, 13.745], [-1.362, 1.799, 13.708], [-7.571, 1.605, 13.757], [-13.653, 4.556, 13.817], [-11.093, 4.638, 13.958], [-12.256, 1.568, 13.91], [-5.996, 4.667, 14.124], [-14.655, 1.64, 14.457], [-9.899, 1.618, 14.548], [-4.301, 2.556, 14.787], [-1.966, 3.154, 15.788], [-1.843, 0.422, 15.854], [-6.918, 2.951, 15.772], [-7.183, 0.216, 16.014], [-12.38, 3.036, 15.994], [-9.66, 4.221, 16.096], [-15.011, 4.449, 15.988], [-4.39, 4.81, 16.051], [-12.337, 0.244, 16.14], [-4.515, 1.851, 17.125], [-14.983, 1.695, 17.073], [-9.721, 1.549, 17.206], [-0.599, 4.545, 18.435], [-11.039, 4.496, 18.56], [-5.831, 4.453, 18.465], [-12.351, 1.733, 18.528], [-7.102, 1.736, 18.482], [-1.882, 1.764, 18.39], [-13.665, 4.449, 18.499], [-8.371, 4.497, 18.547], [-3.15, 4.492, 18.48], [-14.986, 1.716, 19.712], [-9.727, 1.658, 19.8], [-4.479, 1.723, 19.752], [-12.365, 3.101, 21.073], [-7.11, 3.129, 21.08], [-1.85, 3.112, 20.99], [-14.982, 4.526, 21.011], [-9.714, 4.455, 21.108], [-4.51, 4.507, 20.992], [-12.343, 0.308, 21.02], [-7.128, 0.35, 21.088], [-1.852, 0.334, 20.933], [-14.974, 1.769, 22.296], [-9.733, 1.699, 22.377], [-4.522, 1.732, 22.28], [-0.596, 4.401, 23.552], [-11.034, 4.546, 23.623], [-5.859, 4.57, 23.57], [-12.375, 1.66, 23.555], [-7.121, 1.782, 23.687], [-1.873, 1.622, 23.514], [-13.659, 4.486, 23.551], [-8.406, 4.484, 23.73], [-3.156, 4.509, 23.456]]}, "structure_relaxed_in_r2scan": {"lattice_angstrom": [[0.0, 5.561, 0.0], [-15.722, 0.0, 0.0], [0.901, 2.138, 42.273]], "species": ["Nb", "Nb", "Nb", "Nb", "Au", "Nb", "Au", "Nb", "Nb", "Nb", "Au", "Nb", "Nb", "Nb", "Nb", "P", "P", "As", "P", "P", "Ga", "Ga", "Nb", "As", "As", "As", "Ga", "Ga", "Ga", "Ga", "As", "P", "Ga", "P", "Ga", "P", "Ga", "P", "Ga", "Ga", "Ga", "Ga", "Ga", "As", "As", "As", "As", "Ga", "P", "Ga", "P", "Ga", "P", "Ga", "P", "As", "Ga", "As", "Ga", "As", "Ga", "As", "Ga", "Ga", "P", "Ga", "P", "Ga", "P", "Ga", "P", "As", "Ga", "As", "Ga", "As", "Ga", "As", "Ga", "Ga", "P", "Ga", "P", "Ga", "P", "Ga", "P", "As", "Ga", "As", "Ga", "As", "Ga", "As", "Ga", "Ga", "P", "Ga", "P", "Ga", "P", "Ga", "P", "As", "As", "As", "As", "Ga", "Ga", "Ga", "Ga", "Ga", "Ga", "Ga", "P", "Ga", "P", "P", "P", "As", "Ga", "As", "As", "As", "Ga", "Ga", "Nb", "Ga", "Ga", "Ga", "P", "P", "Ga", "Ga", "P", "P", "Nb", "Nb", "P", "Nb", "Nb", "Nb", "Nb", "Nb", "Au", "Au", "Au", "Nb", "Nb", "Nb", "Nb", "Nb", "Nb", "Nb", "Au", "Au", "Au", "Nb", "Nb", "Nb", "Nb", "Nb", "Nb", "Nb", "Nb", "Nb", "Au", "Au", "Au", "Nb", "Nb", "Nb", "Nb", "Nb", "Nb", "Nb", "Nb", "Nb", "Au", "Au", "Au", "Nb", "Nb", "Nb"], "cartesian_positions_angstrom": [[-5.333, 5.041, -17.344], [-10.624, 5.076, -17.212], [-0.077, 5.26, -17.238], [-13.241, 0.969, -16.282], [-5.214, 2.156, -16.293], [-2.69, 0.896, -16.162], [-0.134, 2.634, -16.075], [-13.226, 3.802, -16.113], [-2.741, 3.694, -16.088], [-7.991, 3.711, -15.934], [-10.68, 2.376, -16.046], [-7.988, 0.941, -15.865], [-5.33, 4.963, -14.845], [-10.769, 5.084, -14.599], [-15.71, 5.491, -14.44], [-6.44, 2.532, -14.291], [-13.194, 5.29, -14.1], [-14.13, 2.111, -14.103], [-1.701, 1.729, -14.059], [-9.649, 1.638, -13.937], [-2.57, 4.929, -13.763], [-7.976, 5.076, -13.642], [-4.061, 2.533, -13.556], [-4.423, 5.314, -12.29], [-11.598, 4.152, -12.009], [-0.128, 4.234, -11.961], [-9.716, 2.64, -11.718], [-2.112, 2.73, -11.696], [-5.702, 2.8, -11.543], [-13.762, 2.939, -11.719], [-7.782, 4.113, -11.493], [-13.724, 1.368, -9.926], [-11.757, 5.547, -9.963], [-1.938, 1.382, -9.774], [-15.711, 5.6, -9.937], [-9.824, 1.339, -9.766], [-3.951, 5.707, -9.83], [-5.914, 1.434, -9.626], [-7.855, 5.649, -9.651], [-13.748, 2.683, -7.909], [-9.857, 2.735, -7.839], [-1.932, 2.74, -7.84], [-5.898, 2.779, -7.723], [-11.814, 4.164, -7.93], [-15.688, 4.168, -7.932], [-3.913, 4.165, -7.917], [-7.88, 4.16, -7.758], [-11.807, 0.023, -5.923], [-13.754, 1.385, -5.913], [-7.881, 0.075, -5.85], [-9.853, 1.387, -5.886], [-3.906, 0.04, -5.917], [-5.883, 1.369, -5.848], [0.018, 0.025, -5.926], [-1.946, 1.387, -5.894], [-11.791, 4.171, -3.931], [-13.756, 2.732, -3.931], [-7.861, 4.171, -3.931], [-9.826, 2.732, -3.931], [-3.93, 4.171, -3.931], [-5.896, 2.732, -3.931], [0.0, 4.171, -3.931], [-1.965, 2.732, -3.931], [-11.791, 0.049, -1.965], [-13.756, 1.39, -1.965], [-7.861, 0.049, -1.965], [-9.826, 1.39, -1.965], [-3.93, 0.049, -1.965], [-5.896, 1.39, -1.965], [0.0, 0.049, -1.965], [-1.965, 1.39, -1.965], [-11.791, 4.171, 0.0], [-13.756, 2.732, 0.0], [-7.861, 4.171, 0.0], [-9.826, 2.732, 0.0], [-3.93, 4.171, 0.0], [-5.896, 2.732, 0.0], [0.0, 4.171, 0.0], [-1.965, 2.732, 0.0], [-11.791, 0.049, 1.965], [-13.756, 1.39, 1.965], [-7.861, 0.049, 1.965], [-9.826, 1.39, 1.965], [-3.93, 0.049, 1.965], [-5.896, 1.39, 1.965], [0.0, 0.049, 1.965], [-1.965, 1.39, 1.965], [-11.791, 4.171, 3.931], [-13.756, 2.732, 3.931], [-7.861, 4.171, 3.931], [-9.826, 2.732, 3.931], [-3.93, 4.171, 3.931], [-5.896, 2.732, 3.931], [0.0, 4.171, 3.931], [-1.965, 2.732, 3.931], [-11.776, 0.051, 5.899], [-13.751, 1.388, 5.892], [-7.856, 0.033, 5.914], [-9.815, 1.399, 5.914], [-3.973, 0.061, 5.878], [-5.918, 1.409, 5.939], [-0.004, 0.068, 5.866], [-1.985, 1.385, 5.866], [-0.008, 4.169, 7.796], [-3.988, 4.168, 7.815], [-11.792, 4.166, 7.861], [-7.843, 4.187, 7.908], [-2.004, 2.782, 7.781], [-13.757, 2.751, 7.845], [-9.807, 2.738, 7.907], [-5.918, 2.693, 7.992], [-15.756, 5.691, 9.674], [-4.017, 5.641, 9.73], [-11.832, 5.628, 9.808], [-2.032, 1.357, 9.654], [-7.766, 5.649, 9.886], [-13.789, 1.414, 9.816], [-9.826, 1.31, 9.828], [-5.862, 1.506, 10.098], [-0.121, 4.171, 11.521], [-2.018, 2.687, 11.548], [-3.885, 4.232, 11.69], [-7.768, 3.963, 11.653], [-11.869, 4.067, 11.67], [-13.932, 2.625, 11.886], [-9.811, 2.563, 11.829], [-5.65, 2.612, 12.767], [-8.55, 4.946, 13.685], [-3.576, 5.684, 13.668], [-0.588, 4.894, 13.776], [-1.268, 1.927, 13.715], [-7.656, 1.669, 13.732], [-13.627, 4.591, 13.928], [-11.068, 4.701, 13.912], [-12.28, 1.555, 13.9], [-5.878, 4.63, 14.148], [-14.63, 1.668, 14.527], [-9.952, 1.673, 14.543], [-4.151, 2.403, 14.779], [-1.896, 3.203, 15.796], [-1.84, 0.472, 15.834], [-6.917, 2.972, 15.765], [-7.159, 0.259, 15.962], [-12.321, 3.061, 15.996], [-9.647, 4.245, 16.059], [-14.961, 4.433, 16.104], [-4.421, 4.73, 16.184], [-12.282, 0.287, 16.177], [-4.488, 1.835, 17.229], [-14.978, 1.708, 17.174], [-9.658, 1.616, 17.204], [-0.591, 4.563, 18.511], [-11.005, 4.631, 18.564], [-5.794, 4.559, 18.579], [-12.336, 1.936, 18.551], [-7.065, 1.782, 18.515], [-1.866, 1.827, 18.457], [-13.604, 4.664, 18.571], [-8.322, 4.501, 18.526], [-3.133, 4.561, 18.571], [-14.96, 1.815, 19.81], [-9.719, 1.584, 19.85], [-4.452, 1.727, 19.851], [-12.364, 3.119, 21.15], [-7.048, 3.093, 21.128], [-1.808, 3.125, 21.112], [-14.956, 4.603, 21.095], [-9.66, 4.324, 21.097], [-4.476, 4.528, 21.071], [-12.266, 0.305, 21.009], [-7.147, 0.275, 21.093], [-1.836, 0.313, 21.012], [-14.912, 1.801, 22.317], [-9.676, 1.621, 22.376], [-4.453, 1.701, 22.347], [-0.51, 4.345, 23.67], [-10.997, 4.474, 23.6], [-5.836, 4.475, 23.622], [-12.295, 1.589, 23.602], [-7.078, 1.67, 23.737], [-1.797, 1.547, 23.626], [-13.566, 4.428, 23.632], [-8.357, 4.397, 23.717], [-3.08, 4.397, 23.512]]}}, {"contact_face": "(210)", "contact_strains_percent": [6.6, 1.1], "area_angstrom2": 65.6, "formula": "As21Au11Ga41Nb34P21", "electron_barrier_eV": 0.76, "hole_barrier_eV": 1.05, "interface_energy_J_per_m2": 0.71, "rough_electron_barriers_at_the_semiconductors_upper_and_lower_faces_from_the_field_in_its_middle_eV": [0.9, 0.62], "k_mesh": [6, 2, 1], "largest_force_eV_per_angstrom": 0.11, "relaxation_settled": true, "thickest_mixed_layer_angstrom": 0.5, "contact_atoms": 45, "contact_atoms_over_3.6_angstrom_from_the_semiconductors": 25, "structure_from_the_learned_potential": {"lattice_angstrom": [[0.0, 5.561, 0.0], [-11.791, 0.0, 0.0], [-3.22, 0.177, 39.297]], "species": ["Au", "Nb", "Au", "Nb", "Nb", "Nb", "Nb", "Nb", "Au", "Nb", "P", "Ga", "Ga", "Nb", "Ga", "P", "P", "Ga", "As", "Ga", "As", "As", "Ga", "P", "P", "P", "Ga", "Ga", "Ga", "Ga", "Ga", "Ga", "As", "As", "As", "Ga", "P", "Ga", "P", "Ga", "P", "As", "Ga", "As", "Ga", "As", "Ga", "Ga", "P", "Ga", "P", "Ga", "P", "As", "Ga", "As", "Ga", "As", "Ga", "Ga", "P", "Ga", "P", "Ga", "P", "As", "Ga", "As", "Ga", "As", "Ga", "Ga", "P", "Ga", "P", "Ga", "P", "As", "As", "As", "Ga", "Ga", "Ga", "Ga", "Ga", "Ga", "P", "P", "P", "Ga", "As", "As", "Nb", "Ga", "As", "Nb", "Au", "Nb", "Nb", "Nb", "Nb", "Nb", "Au", "Nb", "Au", "Nb", "Nb", "Nb", "Nb", "Au", "Nb", "Nb", "Au", "Nb", "Nb", "Nb", "Nb", "Au", "Nb", "Nb", "Au", "Nb", "Nb", "Nb", "Nb", "Au", "Nb", "Nb"], "cartesian_positions_angstrom": [[-0.809, 2.504, -17.153], [-5.61, 2.444, -16.711], [-4.31, 5.103, -16.292], [-10.223, 1.02, -16.087], [-10.262, 3.826, -16.05], [-7.194, 5.315, -16.132], [-1.417, 5.332, -15.961], [-3.246, 2.388, -15.611], [-7.893, 2.524, -15.132], [-0.587, 2.636, -14.341], [-5.602, 1.145, -14.483], [-8.692, 4.969, -14.062], [-11.461, 5.341, -13.965], [-5.775, 4.031, -13.976], [-2.958, 4.343, -13.903], [-9.984, 2.172, -13.874], [-2.326, 1.049, -13.748], [-5.903, 2.393, -11.939], [-7.738, 4.331, -11.881], [-1.996, 2.624, -11.805], [-11.723, 4.159, -11.804], [-4.036, 4.08, -11.716], [-9.668, 2.836, -11.622], [-9.811, 1.352, -9.815], [-5.9, 1.377, -9.827], [-1.962, 1.384, -9.808], [-0.029, 5.61, -9.823], [-3.927, 5.609, -9.817], [-7.833, 5.608, -9.804], [-9.824, 2.709, -7.843], [-5.88, 2.755, -7.856], [-1.959, 2.736, -7.841], [-11.778, 4.158, -7.873], [-7.865, 4.148, -7.871], [-3.916, 4.176, -7.856], [-7.856, 0.038, -5.892], [-9.824, 1.378, -5.894], [-3.928, 0.05, -5.878], [-5.894, 1.387, -5.914], [0.001, 0.041, -5.887], [-1.962, 1.387, -5.897], [-7.861, 4.171, -3.931], [-9.826, 2.732, -3.931], [-3.93, 4.171, -3.931], [-5.896, 2.732, -3.931], [0.0, 4.171, -3.931], [-1.965, 2.732, -3.931], [-7.861, 0.049, -1.965], [-9.826, 1.39, -1.965], [-3.93, 0.049, -1.965], [-5.896, 1.39, -1.965], [0.0, 0.049, -1.965], [-1.965, 1.39, -1.965], [-7.861, 4.171, 0.0], [-9.826, 2.732, 0.0], [-3.93, 4.171, 0.0], [-5.896, 2.732, 0.0], [0.0, 4.171, 0.0], [-1.965, 2.732, 0.0], [-7.861, 0.049, 1.965], [-9.826, 1.39, 1.965], [-3.93, 0.049, 1.965], [-5.896, 1.39, 1.965], [0.0, 0.049, 1.965], [-1.965, 1.39, 1.965], [-7.861, 4.171, 3.931], [-9.826, 2.732, 3.931], [-3.93, 4.171, 3.931], [-5.896, 2.732, 3.931], [0.0, 4.171, 3.931], [-1.965, 2.732, 3.931], [-7.843, 0.028, 5.898], [-9.827, 1.353, 5.876], [-3.934, 0.04, 5.893], [-5.891, 1.387, 5.899], [-0.027, 0.047, 5.881], [-1.982, 1.4, 5.918], [-0.02, 4.123, 7.824], [-7.839, 4.124, 7.861], [-3.954, 4.215, 7.896], [-9.828, 2.735, 7.79], [-2.023, 2.747, 7.898], [-5.857, 2.719, 7.871], [-0.06, 5.568, 9.735], [-7.776, 5.677, 9.701], [-4.038, 5.67, 9.865], [-9.784, 1.408, 9.794], [-2.0, 1.352, 9.839], [-5.919, 1.572, 9.926], [-8.97, 2.809, 11.6], [-0.72, 4.508, 11.916], [-4.301, 4.199, 11.85], [-10.001, 5.476, 11.9], [-1.776, 2.079, 12.091], [-7.351, 5.416, 12.2], [-6.384, 2.644, 12.304], [-11.067, 2.674, 13.078], [-3.987, 2.548, 13.727], [-5.542, 5.386, 13.993], [-11.529, 5.571, 14.095], [-8.669, 1.289, 14.084], [-8.652, 4.04, 14.125], [-2.682, 5.425, 14.17], [-1.608, 2.595, 14.776], [-6.339, 2.575, 15.206], [-11.019, 2.655, 15.905], [-6.858, 5.375, 16.285], [-3.966, 3.985, 16.332], [-3.954, 1.205, 16.373], [-9.82, 5.42, 16.382], [-0.969, 5.401, 16.398], [-8.668, 2.635, 16.914], [-1.632, 2.625, 17.576], [-6.302, 2.629, 18.057], [-2.218, 5.41, 18.659], [-11.055, 4.012, 18.627], [-11.07, 1.231, 18.644], [-5.135, 5.4, 18.628], [-8.039, 5.396, 18.621], [-4.018, 2.614, 19.232], [-8.67, 2.618, 19.757], [-1.691, 2.606, 20.438], [-9.334, 5.41, 20.792], [-6.294, 4.009, 20.882], [-6.296, 1.235, 20.939], [-0.483, 5.354, 20.939], [-3.437, 5.455, 20.994], [-11.128, 2.594, 21.368]]}, "structure_relaxed_in_r2scan": {"lattice_angstrom": [[0.0, 5.561, 0.0], [-11.791, 0.0, 0.0], [-3.242, 0.191, 39.338]], "species": ["Au", "Nb", "Au", "Nb", "Nb", "Nb", "Nb", "Nb", "Au", "Nb", "P", "Ga", "Ga", "Nb", "Ga", "P", "P", "Ga", "As", "Ga", "As", "As", "Ga", "P", "P", "P", "Ga", "Ga", "Ga", "Ga", "Ga", "Ga", "As", "As", "As", "Ga", "P", "Ga", "P", "Ga", "P", "As", "Ga", "As", "Ga", "As", "Ga", "Ga", "P", "Ga", "P", "Ga", "P", "As", "Ga", "As", "Ga", "As", "Ga", "Ga", "P", "Ga", "P", "Ga", "P", "As", "Ga", "As", "Ga", "As", "Ga", "Ga", "P", "Ga", "P", "Ga", "P", "As", "As", "As", "Ga", "Ga", "Ga", "Ga", "Ga", "Ga", "P", "P", "P", "Ga", "As", "As", "Nb", "Ga", "As", "Nb", "Au", "Nb", "Nb", "Nb", "Nb", "Nb", "Au", "Nb", "Au", "Nb", "Nb", "Nb", "Nb", "Au", "Nb", "Nb", "Au", "Nb", "Nb", "Nb", "Nb", "Au", "Nb", "Nb", "Au", "Nb", "Nb", "Nb", "Nb", "Au", "Nb", "Nb"], "cartesian_positions_angstrom": [[-0.788, 2.511, -17.191], [-5.526, 2.413, -16.695], [-4.255, 5.12, -16.292], [-10.227, 0.999, -16.047], [-10.24, 3.82, -16.025], [-7.158, 5.34, -16.118], [-1.365, 5.333, -15.924], [-3.223, 2.416, -15.58], [-7.863, 2.522, -15.164], [-0.657, 2.74, -14.342], [-5.513, 1.131, -14.445], [-8.669, 4.997, -14.04], [-11.435, 5.463, -13.873], [-5.787, 4.125, -13.962], [-3.021, 4.436, -13.927], [-10.081, 2.246, -13.865], [-2.319, 1.118, -13.622], [-5.897, 2.333, -11.982], [-7.746, 4.288, -11.868], [-2.007, 2.679, -11.747], [-11.728, 4.2, -11.776], [-4.06, 4.046, -11.712], [-9.7, 2.84, -11.622], [-9.819, 1.358, -9.802], [-5.905, 1.374, -9.829], [-1.975, 1.4, -9.772], [-0.04, 5.641, -9.797], [-3.934, 5.609, -9.841], [-7.839, 5.609, -9.826], [-9.828, 2.713, -7.844], [-5.891, 2.751, -7.87], [-1.972, 2.747, -7.822], [-11.786, 4.165, -7.862], [-7.871, 4.156, -7.876], [-3.932, 4.183, -7.861], [-7.858, 0.04, -5.903], [-9.825, 1.38, -5.887], [-3.937, 0.05, -5.89], [-5.898, 1.393, -5.91], [-0.0, 0.045, -5.892], [-1.968, 1.385, -5.885], [-7.861, 4.171, -3.931], [-9.826, 2.732, -3.931], [-3.93, 4.171, -3.931], [-5.896, 2.732, -3.931], [0.0, 4.171, -3.931], [-1.965, 2.732, -3.931], [-7.861, 0.049, -1.965], [-9.826, 1.39, -1.965], [-3.93, 0.049, -1.965], [-5.896, 1.39, -1.965], [0.0, 0.049, -1.965], [-1.965, 1.39, -1.965], [-7.861, 4.171, 0.0], [-9.826, 2.732, 0.0], [-3.93, 4.171, 0.0], [-5.896, 2.732, 0.0], [0.0, 4.171, 0.0], [-1.965, 2.732, 0.0], [-7.861, 0.049, 1.965], [-9.826, 1.39, 1.965], [-3.93, 0.049, 1.965], [-5.896, 1.39, 1.965], [0.0, 0.049, 1.965], [-1.965, 1.39, 1.965], [-7.861, 4.171, 3.931], [-9.826, 2.732, 3.931], [-3.93, 4.171, 3.931], [-5.896, 2.732, 3.931], [0.0, 4.171, 3.931], [-1.965, 2.732, 3.931], [-7.847, 0.044, 5.899], [-9.828, 1.368, 5.877], [-3.933, 0.049, 5.897], [-5.889, 1.394, 5.898], [-0.025, 0.06, 5.884], [-1.983, 1.408, 5.91], [-0.02, 4.142, 7.819], [-7.845, 4.132, 7.844], [-3.955, 4.223, 7.894], [-9.836, 2.743, 7.793], [-2.018, 2.758, 7.887], [-5.866, 2.728, 7.872], [-0.039, 5.575, 9.747], [-7.787, 5.676, 9.687], [-4.026, 5.69, 9.868], [-9.759, 1.42, 9.773], [-1.98, 1.371, 9.821], [-5.932, 1.559, 9.916], [-8.987, 2.894, 11.58], [-0.737, 4.556, 11.933], [-4.369, 4.225, 11.837], [-9.981, 5.563, 11.891], [-1.803, 2.214, 12.035], [-7.389, 5.439, 12.233], [-6.39, 2.574, 12.325], [-11.064, 2.697, 13.075], [-4.007, 2.498, 13.653], [-5.559, 5.433, 13.979], [-11.495, 5.551, 14.104], [-8.702, 1.373, 14.108], [-8.62, 4.12, 14.206], [-2.613, 5.355, 14.143], [-1.589, 2.586, 14.805], [-6.299, 2.554, 15.246], [-10.959, 2.751, 15.91], [-6.838, 5.35, 16.289], [-3.921, 3.959, 16.332], [-3.899, 1.218, 16.334], [-9.808, 5.53, 16.452], [-0.933, 5.473, 16.467], [-8.644, 2.649, 16.961], [-1.575, 2.659, 17.604], [-6.262, 2.682, 18.094], [-2.193, 5.388, 18.677], [-11.018, 4.045, 18.68], [-11.079, 1.28, 18.744], [-5.104, 5.457, 18.635], [-8.003, 5.463, 18.699], [-3.964, 2.647, 19.25], [-8.65, 2.664, 19.804], [-1.647, 2.611, 20.464], [-9.303, 5.461, 20.824], [-6.273, 4.02, 20.921], [-6.284, 1.263, 20.954], [-0.487, 5.373, 20.994], [-3.436, 5.459, 21.05], [-11.08, 2.595, 21.413]]}}], "notes_on_the_results": {"notes": ["in cells 1 and 3 the two interfaces together are rich in the semiconductor's anions, as the search could choose among a face's endings and add atoms; a real contact with fewer to draw on could have another barrier", "in 3 of its 4 cells the two crystals have mixed, so the interface isn't abrupt: the barrier there is that of the mixed layer found, and not of the contact's own crystal and face, and the interface energy includes the heat of that reaction, as far as this thin cell and short search let it go", "the search could add or remove atoms at the chemical potentials given, as if from a reservoir, and the interface energy includes what that gained; had the two crystals been their only source, with pure elements left over or the alloy's proportions shifted, the same cells would give 0.82 J/m², or less if those elements reacted in turn"]}, "run_times": ["structure search with the learned potential PET-MAD, 4 runs (92 to 192 atoms): 515 to 1,206 s each on 16 vCPUs (AMD EPYC).", "r²SCAN relaxation in our DFT code, 3 runs (92 to 184 atoms): 205 to 785 s each on 16 vCPUs (AMD EPYC, Intel Xeon).", "r²SCAN single point in our DFT code (92 atoms): 601 s on 16 vCPUs (AMD EPYC).", "r²SCAN relaxation in our DFT code (192 atoms): 967 s on 60 vCPUs (Intel Xeon).", "r²SCAN single point in our DFT code, 2 runs (184 to 192 atoms): 146 to 202 s each on 60 vCPUs (Intel Xeon).", "r²SCAN single point in our DFT code (128 atoms): 189 s on 16 vCPUs (AMD EPYC)."]}